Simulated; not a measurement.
{"formula": "Pb3BiV3O12", "space_group": "Cc", "property": "relaxed structure and ground state", "method": {"name": "r²SCANh", "program": "dft", "in_general": "The crystal is relaxed with density functional theory in a plane-wave PAW code, using r²SCANh, a hybrid of r²SCAN with a tenth of exact exchange, with spin. DFT starts from a learned potential's guess (PET-MAD or PET-OMat) where that lies near the starting structure, and from the starting structure too where the guess goes far. A few collinear magnetic orders are tried wherever a moment survives, and the relaxation keeps the starting symmetry unless such an order lowers it. All this is at 0 K, for perfectly ordered crystals, without zero-point energy, spin–orbit coupling, a Hubbard U or long-range dispersion forces. Here r²SCAN relaxes each crystal first and searches its magnetic orders. r²SCANh then relaxes it again on a coarser k-mesh, and its energy is corrected to the usual mesh by the change that r²SCAN shows between the two. That leaves an error of about 2 meV per atom in an insulator, and up to 20 in a metal. Where both functionals give a crystal no moments and a gap of over 0.15 eV, and r²SCAN shows that the coarser mesh displaces its structure, that is corrected in the same way.", "caveats": ["Spin–orbit coupling, which is left out, may narrow this gap. In our tests on 266 insulators with bismuth, pooled over methods from PBE and r²SCAN to hybrids and G₀W₀, it took 0.45 eV off the gap in the median, and up to 1.7.", "The real crystal is cubic, with Pb and Bi mixed on one site. This is an ordered model of it."]}, "structure": {"cell": {"a": 10.78, "b": 15.239, "c": 9.327, "beta": 125.29}, "sites": [["Pb", "4a", 0, -0.001, 0], ["Pb", "4a", 0.0836, 0.4209, 0.3451], ["Pb", "4a", 0.0947, 0.2506, 0.6823], ["Bi", "4a", 0.3384, 0.1639, 0.3446], ["V", "4a", 0.2527, 0.3718, 0.0974], ["V", "4a", 0.3136, 0.0628, 0.9683], ["V", "4a", 0.4428, 0.3103, 0.7134], ["O", "4a", 0.0504, 0.1164, 0.1898], ["O", "4a", 0.0681, 0.3472, 0.9222], ["O", "4a", 0.1499, 0.0796, 0.7707], ["O", "4a", 0.2534, 0.3284, 0.569], ["O", "4a", 0.2596, 0.4038, 0.2752], ["O", "4a", 0.2831, 0.0776, 0.1293], ["O", "4a", 0.3144, 0.456, 0.0364], ["O", "4a", 0.3622, 0.2802, 0.1515], ["O", "4a", 0.3802, 0.0426, 0.4859], ["O", "4a", 0.4444, 0.1332, 0.9932], ["O", "4a", 0.4801, 0.2071, 0.6734], ["O", "4a", 0.4874, 0.3207, 0.9192]], "relaxed_in": "r²SCANh", "starting_structure": "a calculated one from the Materials Project", "before_relaxation": {"space_group": "Cc", "cell": {"a": 11.003, "b": 15.57, "c": 9.503, "beta": 125.3}, "sites": [["Pb", "4a", 0, 0.0002, 0], ["Pb", "4a", 0.0864, 0.4191, 0.3472], ["Pb", "4a", 0.0964, 0.2487, 0.6815], ["Bi", "4a", 0.3428, 0.1626, 0.3451], ["V", "4a", 0.2538, 0.3735, 0.096], ["V", "4a", 0.3171, 0.0626, 0.9686], ["V", "4a", 0.4443, 0.3114, 0.7163], ["O", "4a", 0.055, 0.116, 0.1949], ["O", "4a", 0.0702, 0.3467, 0.9161], ["O", "4a", 0.1553, 0.0787, 0.7672], ["O", "4a", 0.2532, 0.3279, 0.5711], ["O", "4a", 0.2575, 0.405, 0.2728], ["O", "4a", 0.2792, 0.0784, 0.1244], ["O", "4a", 0.314, 0.4598, 0.0364], ["O", "4a", 0.3662, 0.2824, 0.1552], ["O", "4a", 0.3874, 0.0427, 0.491], ["O", "4a", 0.4486, 0.1339, 0.9962], ["O", "4a", 0.4806, 0.208, 0.675], ["O", "4a", 0.4862, 0.3248, 0.9222]]}}, "values": {"volume_Å3_per_atom": 16.45, "density_g_per_cm3": 6.24, "band_gap_eV": 3.63, "least_direct_gap_eV": 3.74, "magnetic_order": "none"}, "notes_on_the_results": {"notes": ["Relaxed Pb₃BiV₃O₁₂: space group Cc, 38 atoms in the primitive cell, 16.45 Å³ per atom, 6.24 g/cm³", "Neighbours: Pb1 has 6 O at 2.31 to 2.82 Å. Pb2 and Pb3 have 6 O (3 at 2.29 to 2.40 and 3 at 2.69 to 2.83 Å). Bi has 6 O (3 at 2.15 to 2.17 and 3 at 2.60 to 2.66 Å). V1, V2 and V3 have 4 O at 1.68 to 1.74 Å [VO₄ tetrahedron]. O1, O8 and O11 have 1 V at 1.71 to 1.72 Å, 1 Pb at 2.35 to 2.40 Å and 1 Bi at 2.60 to 2.66 Å. O2, O6 and O9 have 1 V at 1.73 to 1.74 Å, 1 Bi at 2.15 to 2.17 Å (V–O–Bi 142 to 144°) and 1 Pb at 2.80 to 2.83 Å. O3, O4, O5, O7, O10 and O12 have 1 V at 1.68 to 1.70 Å and 2 Pb (1 at 2.29 to 2.39 and 1 at 2.65 to 2.80 Å). The shortest Pb–V distance is 3.68 Å and Bi–V 3.69 Å.", "Formation energy: −2.096 eV per atom, from fcc Pb (space group Fm-3m), rhombohedral Bi (space group R-3m), bcc V (space group Im-3m) and O₂ molecules.", "Magnetism: no moments.", "r²SCAN had relaxed the crystal to 16.52 Å³ per atom.", "Band gap (r²SCANh): 3.63 eV, indirect, from the zone-boundary point k = (1, 0, −0.5) to a point near k = (0, 0.49, 0). The least direct gap is 3.74 eV, at a point near k = (0.03, 1, −0.43). Spin–orbit coupling, which is left out, may narrow this gap. In our tests on 266 insulators with bismuth, pooled over methods from PBE and r²SCAN to hybrids and G₀W₀, it took 0.45 eV off the gap in the median, and up to 1.7. On this structure r²SCAN's gap is 2.92 eV, and its least direct gap is 3.02 eV. Here k is in the reciprocal axes of the conventional cell."]}, "run_times": {"this_calculation": ["The learned potential PET-OMat, first guess at the structure, which DFT may not use (38 atoms): 11 s on 4 vCPUs (AMD EPYC).", "r²SCAN single point, 3 runs (38 atoms): from 26 s (4×4×4 k-mesh) to 32 s (3×3×3 k-mesh, spin-polarised) on 16 vCPUs (AMD EPYC), summing to 87 s.", "r²SCAN single point (38 atoms, 2×2×2 k-mesh): 19 s on 4 vCPUs (AMD EPYC).", "r²SCAN relaxation (38 atoms, 3×3×3 k-mesh, 8 steps): 32 s on 16 vCPUs (AMD EPYC).", "r²SCANh relaxation (38 atoms, 2×2×2 k-mesh, 6 steps): 80 s on 16 vCPUs (AMD EPYC).", "r²SCAN single point with band energies, 3 runs (38 atoms, 3×3×3 k-mesh): from 24 s (bands at 15 k-points) to 37 s (bands at 61 k-points) on 16 vCPUs, summing to 97 s.", "r²SCANh single point with band energies (38 atoms, 3×3×3 k-mesh, bands at 4 k-points): 2.1 min on 32 vCPUs (AMD EPYC).", "Together these used 2.5 vCPU-hours."]}}